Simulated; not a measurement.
{"formula": "HgCdS2", "space_group": "Pna2_1", "property": "point defect", "of": {"defect": "Hg on Cd's site"}, "method": {"name": "HSE06 supercell at one k-point, with the atoms held where r²SCAN+rVV10 left them after a search in PBEsol, and corrected for its size", "program": "VASP 6.6.1, with our DFT code for the band gap and the permittivities, and pydefect 0.10.1 for the correction"}, "notes": ["Charges from +2 to −2 were calculated, in a supercell of 48 atoms whose images lie 9.9 Å apart. There, at one mean-value k-point, away from Γ, VASP relaxed 17 defect structures with PBEsol, and then, with r²SCAN+rVV10, the best at each charge that the defect held. A relaxation stops, often at its first step in the second functional, once it is predicted to gain under 4 meV more in the first or 8 meV in the second, and that gain is counted. One that runs out of steps may have up to 50 meV left. The size correction (after Kumagai and Oba) uses a static permittivity of 12.5 to 13.8 by axis.", "An electron that might trap itself beside it wasn't sought. Only the nearest neighbours are listed, so longer bonds may be left out.", "The remaining notes are on the crystal's structure and ground state.", "Without spin–orbit coupling, a narrow gap in r²SCAN+rVV10 of a compound of Sb, Te, Hg or Tl can be too wide as well as too narrow."], "values": {"host_band_gap_eV": 1.32, "stable_charges": [0], "transition_levels": []}, "structure": {"cell": {"a": 7.2, "b": 8.304, "c": 6.777}, "sites": [["Hg", "4a", 0.0834, 0.1245, 0], ["Cd", "4a", 0.0838, 0.6245, 0.0002], ["S", "4a", 0.0821, 0.6237, 0.6261], ["S", "4a", 0.0844, 0.1269, 0.6224]], "relaxed_in": "r²SCAN+rVV10", "starting_structure": "a calculated one from the Alexandria database"}, "ground_state": {"method": "r²SCAN+rVV10", "program": "our DFT code", "energy_above_hull_meV_per_atom": 25, "magnetic_order": "none"}, "notes_on_the_results": {"notes": ["VASP then ran HSE06 on two of the defect's structures and on the perfect cell, with the atoms held. Those are the states that were stable in r²SCAN or might become so, and the hybrid hasn't tested any other charge. The valence-band top is the perfect cell's highest level, moved by r²SCAN's step from its k-point to the true top, and the gap of 1.3 eV is HSE06's by our DFT code. These values leave out spin–orbit coupling, which narrows the ground state's gap by 0.03 eV.", "The defect is neutral at every Fermi level, with no level found in the gap. No positive state was found to be stable in the gap (though the crossing (+2/0) lies only 0.07 eV inside the valence band). No negative state was found to be stable in the gap.", "Counting from the valence-band top, the study from r²SCAN+rVV10's energies, in the same gap, has no level in the gap.", "At a charge of 0, it has 4 S at 2.55 Å, where Cd had 4 S at 2.53 Å."], "on_the_method": {"known_error": "This sort of defect wasn't checked systematically, but donors' levels deeper than 0.1 eV were 0.3 eV from measured ones on average, and anion vacancies' 0.5 eV."}}, "run_times": {"this_property": ["Our DFT code, r²SCAN single point, 2 runs (16 atoms): 27 s (36 k-points) and 38 s (96 k-points) on 4 vCPUs (AMD EPYC).", "Our DFT code, r²SCAN single point with band energies (16 atoms, 72 k-points, bands at 93 k-points): 34 s on 16 vCPUs (AMD EPYC).", "Our DFT code, r²SCAN single point with band energies (16 atoms, 72 k-points, bands at 4 k-points): 43 s on 4 vCPUs (AMD EPYC).", "Our DFT code, HSE06 single point (16 atoms, 54 k-points): 2.0 min on 32 vCPUs (AMD EPYC).", "Our DFT code, r²SCAN single point with band energies (16 atoms, 54 k-points, bands at 4 k-points): 18 s on 4 vCPUs (AMD EPYC).", "Our DFT code, r²SCAN DFPT Γ-point phonons, permittivity and Born charges with their ground state (16 atoms, 96 k-points, further k-points of its own for the field's response): 5.4 min on 16 vCPUs (AMD EPYC).", "pydefect, finite-size charge corrections, 15 runs: 2 to 3 s each on 4 vCPUs (AMD EPYC), summing to 34 s.", "Its runs, timed or not, include those on the perfect crystal, and the semilocal search for the defect's structures."]}}